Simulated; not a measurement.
{"property": "binding of a point defect to a dislocation", "host": "GaP", "host_structure": "zinc-blende", "dislocation": "Lomer edge dislocation", "burgers_vector": "1/2⟨110⟩, 3.86 Å long", "line": "⟨110⟩", "glide_plane": "{001}", "core": "Ga core", "form": "5/7 ring (rings as seen along the line)", "defect": "Se in place of P", "series": ["Substitutes for P, and its vacancy, at the Lomer edge dislocation (Ga core) in GaP, by defect", "Se in place of P at the dislocations of GaP, by dislocation"], "definition": "The defect's energy in the perfect crystal less that at its best place found at the core, each over the same cell without it, so that a positive value means attraction. The defect is defined by the atoms added and removed, and may take any shape. The main value has the Fermi level at the middle of each method's own gap, and on each side the charge that HSE06 makes stable there, among those found. The cores' own bands keep their filling.", "cell": "A periodic cell of 560 atoms, 15.4 Å long along the line, has two straight dislocations of opposite sign. Each lies 19 Å from the nearest other, and the cell was strained to cancel its mean stress, except along the line. The two cores are chemically unlike, and can carry opposite charges, which shifts each one's electrostatic potential. One dislocation takes the defect.", "method": "Plane-wave PAW DFT in our DFT code, at 0 K, with no vibrations or spin–orbit coupling. Every run has a cutoff of 330 eV (the middle of its fade, and below the program's default for many elements) and Gaussian smearing of 0.01 eV. r²SCAN relaxed the structures, at its own lattice. The values in HSE06 and a dielectric-dependent r²SCAN hybrid (10.7% exact exchange, which is 1/ε∞ in r²SCAN) are single points on those. Each supercell's energy follows our DFT code's search for lower electronic states, magnetic ones included. The reference is a perfect supercell of 576 atoms with the same length along the line. Forces are under 0.02 eV/Å, at the k-point (¼, ¼, ¼). Charged cells have Kumagai and Oba's correction, with r²SCAN's static permittivity (a mean of 11.4), and the two cells are aligned by the potential at the atoms farthest from the cores. A charge counts only where our own test finds its carriers bound to the defect, and not spread through the cell or along a core. A carrier that only a hybrid's own relaxation would trap is missed.", "search": "At the core the learned potential PET-MAD made 54 relaxations, from unlike sites and from random leaps. At each charge of the main search another learned potential relaxed 33 starts. DFT relaxed 15 structures: the lowest of those and some sites picked for their strain or bonding, and at other charges its own lowest and some with a bond opened. The perfect crystal was searched likewise, with 6 in DFT.", "known_errors": "This kind of calculation missed its small check against measurements. In Si, r²SCAN binds neutral O 44% and neutral B 90% more strongly than measured, and neutral Au 53% more weakly, though measurements average over sites. A weaker check of sites, mostly against images of nitride alloys, passed with 9 of 10: in eight cases in GaN, AlN and diamond (four from one experiment) r²SCAN puts the solute on the observed side of the core, as its size alone would, and in GaN it picks the dislocation that gathers more Al, but not the one that gathers more Mg. Binding energies in other hosts, and the charge levels, are unchecked. In 15 repeats, a cell with 1.8 times the atoms changed r²SCAN's binding by 0.025 eV (3%) on average, and by up to 0.08 eV (20%) for a charged dopant in GaAs. In 5, a longer line changed it by 0.016 eV (1%) on average. In 29 random cases, two searches from different seeds, one twice as wide and neither with exchanges of atoms, gave main values within 0.05 eV in 25. For a vacancy and an interstitial in SiC they differed by 0.6 and 0.7 eV (19 and 66%). In 6 cases the energy at some charge differed by over 0.1 eV, so the other charges and the levels are less sure. On 67 bindings in 14 semiconductors, r²SCAN in VASP differed by 0.024 eV (2%) on average, and at most by 0.18 eV (43%), for Cu in InP. That leaves out five in which VASP ended in another spin state, and those in which it gave no value. In 58 tests of r²SCAN, PBEsol and RPBE on small cells, these settings gave forces within 0.5% of those at 600 eV with the default cores.", "doubts": ["A charged defect's binding here includes the electrostatic potential of a charged line, which depends on the distance to the other core, and in a real crystal on its screening.", "Some of these results are doubtful; see the notes after them."], "charge": {"at_the_core": 1, "in_the_perfect_crystal": 1}, "binding_energy_eV": {"r²SCAN": 0.73, "HSE06": 0.76, "dielectric-dependent r²SCAN hybrid": 0.76}, "agreement": "All find attraction. They span 0.03 eV, or 4% of their mean size.", "by_charge": {"+1": {"r²SCAN at the core": "4 Ga at 2.41–2.54 Å, 0.0 μB", "r²SCAN in the perfect crystal": "4 Ga at 2.53 Å, 0.0 μB", "binding_eV": {"r²SCAN": 0.73, "HSE06": 0.76}}, "0": {"r²SCAN at the core": "leaves electrons in a band", "r²SCAN in the perfect crystal": "leaves electrons in a band"}, "−1": {"r²SCAN at the core": "leaves electrons in a band", "r²SCAN in the perfect crystal": "3 Ga at 2.47 Å, 0.0 μB, and metastable, as freeing carriers to a band gains 0.35 eV"}, "−3": {"r²SCAN at the core": "not calculated", "r²SCAN in the perfect crystal": "leaves electrons in a band"}}, "charge_levels": {"about": "Transitions between the charges that count, in eV above the perfect crystal's valence edge, so with no shallow, hydrogen-like ones. HSE06 has only the charges that r²SCAN makes stable, or nearly so, in or near its gap, at the core or in the crystal. The core's are given only within the window in which the clean core stays neutral, as judged by the clean array's bands and by opening a bond to trap two carriers.", "r²SCAN": {"crystal's_gap": 1.85, "in_the_perfect_crystal": "none found", "window": [0.34, 1.14], "at_the_core": "none found", "binding_eV_with_the_Fermi_level_at_the_window's_ends": [0.73, 0.73]}, "HSE06": {"crystal's_gap": 2.23, "in_the_perfect_crystal": "none found", "window": [0.5, 1.59], "at_the_core": "none found", "binding_eV_with_the_Fermi_level_at_the_window's_ends": [0.76, 0.76]}}, "by_place": {"about": "r²SCAN's binding at each unlike place that it relaxed, with the charge +1 there and in the perfect crystal. ", "columns": ["x from the core's middle (Å)", "y", "the clean site's volume (% over the crystal's)", "nearest atoms", "binding (eV)"], "rows": [[1.8, -3.0, -6.3, "4 Ga at 2.41–2.54 Å", 0.73], [0.2, 2.5, 24.3, "3 Ga at 2.53–2.73 Å", 0.6], [2.8, 0.0, 2.2, "4 Ga at 2.46–2.75 Å", 0.46], [0.0, -5.7, -7.2, "4 Ga at 2.43–2.48 Å", 0.35], [-4.2, 2.8, 4.7, "4 Ga at 2.53–2.73 Å", 0.3], [9.5, -8.2, -0.1, "4 Ga at 2.49–2.54 Å", 0.02, "between the dislocations"]]}, "structures_in_r²SCAN": {"about": "Of the main states. Atoms are given in Å from the guest, with z along the line, and at the core y normal to {001}. The crystal's nearest neighbours are 2.36 Å apart. A Löwdin charge depends on its basis, and suits only a comparison of the two places.", "clean_core": {"period_ang": 3.86, "in_7.71_ang_of_line": {"rings_of_3_4_5_or_7_atoms": {"5": 4, "7": 4}, "atoms_without_their_four_usual_neighbours": {"Ga bonded to 1 Ga and 3 P": 4}}, "shortest_and_longest_bonds_ang": {"Ga–P": [2.27, 2.62], "Ga–Ga": [2.42, 2.42]}, "least_and_greatest_bond_angle_deg": [99, 133]}, "at_the_core": {"ang_from_the_core's_middle": 3.5, "side": "the extra half-plane's (compressed)", "clean_site's_Voronoi_volume_percent_over_the_crystal's": -6.3, "clean_site's_neighbours": {"Ga": 4}, "electron's_potential_energy_at_the_clean_site_over_the_far_atoms'_eV": 0.99, "nearest_atoms": "4 Ga at 2.41–2.54 Å", "ang_off_its_site": 0.02, "host_atoms_that_moved_over_0.3_bonds": 0, "Lowdin_charge_e": 0.04, "moment_added_to_the_cell_muB": 0.0, "charge_correction_eV": 0.07, "atoms": ["Se 0.00 0.00 0.00", "Ga -1.86 -1.53 0.00", "Ga 1.97 -1.39 0.00", "Ga -0.62 1.33 2.07", "Ga -0.63 1.33 -2.07", "P -3.53 -0.01 0.00", "P 3.52 0.29 0.00", "P 1.02 2.94 -1.93", "P 1.02 2.94 1.93", "Ga -3.03 1.22 1.94", "Ga -3.04 1.22 -1.94", "P -1.77 -2.75 1.94", "P -1.77 -2.75 -1.94", "P 1.97 -2.63 1.95", "P 1.97 -2.63 -1.95", "P -0.02 -0.02 -3.88", "P -0.02 -0.02 3.88", "Ga 3.12 1.62 1.94", "Ga 3.12 1.62 -1.94"]}, "in_the_perfect_crystal": {"nearest_atoms": "4 Ga at 2.53 Å", "ang_off_its_site": 0.0, "host_atoms_that_moved_over_0.3_bonds": 0, "Lowdin_charge_e": 0.01, "moment_added_to_the_cell_muB": 0.0, "charge_correction_eV": 0.07, "atoms": ["Se 0.00 0.00 0.00", "Ga -1.19 0.84 2.06", "Ga -1.19 0.84 -2.06", "Ga 2.38 0.84 0.00", "Ga 0.00 -2.53 0.00", "P 0.01 -0.01 3.88", "P 0.01 -0.01 -3.88", "P -1.12 3.17 -1.93", "P 3.35 -0.01 1.95", "P -1.12 3.17 1.93", "P 2.23 3.17 0.00", "P 3.35 -0.01 -1.95", "P -3.36 -0.01 1.93", "P -3.36 -0.01 -1.93", "P 1.12 -3.16 1.95", "P 1.12 -3.16 -1.95", "P -2.25 -3.16 0.00"]}}, "notes_on_the_results": {"doubts": ["So whatever happens over about 5 Å from a core may owe more to the cell than to a lone dislocation."]}, "run_times": ["r²SCAN relaxation of the host alone in the dipole's cell, with a search for lower electronic states, in our DFT code (560 atoms): 37 s on one H200.", "a search of a defect's sites and shapes, with the learned potential PET-MAD, 2 runs (560 to 576 atoms): 148 to 156 s each on 16 vCPUs (AMD EPYC, Intel Xeon).", "r²SCAN relaxation of the defect in the dipole's cell, with a search for lower electronic states, in our DFT code, 15 runs (560 atoms): 43 to 90 s each on one H100.", "relaxations with a learned potential, and not DFT, 7 runs (560 to 576 atoms): 5 to 10 s each on one shared H100.", "HSE06 single point of the defect in the dipole's cell, with a search for lower electronic states, in our DFT code, 2 runs (560 atoms): 102 to 103 s each on one H100.", "HSE06 single point of the host alone in the dipole's cell, with a search for lower electronic states, in our DFT code (560 atoms): 84 s on one H200.", "r²SCAN relaxation of carriers that the clean core traps, in the dipole's cell, with a search for lower electronic states, in our DFT code (560 atoms): 41 s on one H200.", "HSE06 single point of carriers that the clean core traps, in the dipole's cell, with a search for lower electronic states, in our DFT code (560 atoms): 81 s on one H100.", "r²SCAN relaxation of carriers that the clean core traps, in the dipole's cell, with a search for lower electronic states, in our DFT code (560 atoms): 63 s on one H100.", "dielectric-dependent r²SCAN hybrid single point of the defect in the dipole's cell, with a search for lower electronic states, in our DFT code (560 atoms): 126 s on one H100.", "dielectric-dependent r²SCAN hybrid single point of the host alone in the dipole's cell, with a search for lower electronic states, in our DFT code (560 atoms): 104 s on one H200.", "r²SCAN relaxation of the host alone in the perfect supercell, with a search for lower electronic states, in our DFT code (576 atoms): 35 s on one H200.", "r²SCAN relaxation of the defect in the perfect supercell, with a search for lower electronic states, in our DFT code, 6 runs (576 atoms): 45 to 127 s each on one H100.", "HSE06 single point of the defect in the perfect supercell, with a search for lower electronic states, in our DFT code, 2 runs (576 atoms): 114 to 119 s each on one H100.", "HSE06 single point of the host alone in the perfect supercell, with a search for lower electronic states, in our DFT code (576 atoms): 79 s on one H200.", "dielectric-dependent r²SCAN hybrid single point of the defect in the perfect supercell, with a search for lower electronic states, in our DFT code (576 atoms): 140 s on one H100.", "dielectric-dependent r²SCAN hybrid single point of the host alone in the perfect supercell, with a search for lower electronic states, in our DFT code (576 atoms): 112 s on one H200."]}